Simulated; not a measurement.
{"formula": "Tl3IClF", "space_group": "P2_1/m", "property": "Bader charges", "method": {"name": "r²SCAN+rVV10, with Bader's analysis of the density", "program": "our DFT code", "known_error": "In our tests on over 100 crystals, our DFT code's and VASP's mean charges of an element differed by 0.01 e in the median, and by about 0.3 e at most, in perchlorates, where our DFT code's match a calculation with all the electrons."}, "notes": ["Sites are numbered by element in the order of the structure's list, and are given only where an element's atoms differ by 0.05 e or more.", "A Bader charge is not an oxidation state: in a salt it's usually smaller, and in an alloy it also counts how the atoms share the space.", "Our own script averages the atoms' charges, and gives any maximum of the density on a bond between two like atoms of a non-metal or metalloid to those atoms.", "The values leave out spin–orbit coupling.", "The remaining notes are on the crystal's structure and ground state.", "Without spin–orbit coupling, the gap in r²SCAN+rVV10 of a halide of Tl or Pb is typically about 10% too narrow.", "With spin–orbit coupling a gap in r²SCAN+rVV10 is usually too narrow, so it needn't be nearer the real one than the gap without."], "structure": {"cell": {"a": 8.172, "b": 4.75, "c": 9.623, "beta": 106.1}, "sites": [["Tl", "2e", -0.0334, 0.25, 0.2844], ["Tl", "2e", 0.3047, 0.25, 0.9418], ["Tl", "2e", 0.5289, 0.25, 0.3714], ["I", "2e", 0.7729, 0.25, 0.807], ["Cl", "2e", 0.2051, 0.25, 0.578], ["F", "2e", 0.5824, 0.25, 0.1318]], "relaxed_in": "r²SCAN+rVV10", "starting_structure": "a calculated one from the Alexandria database"}, "values": {"mean_charges_e": {"Tl": 0.7, "I": -0.59, "Cl": -0.72, "F": -0.8}, "charges_of_unlike_sites_e": {"Tl1": 0.67, "Tl2": 0.75, "Tl3": 0.69}, "mean_basin_volumes_Å3": {"Tl": 29.2, "I": 47.1, "Cl": 30.2, "F": 14.5}}, "ground_state": {"method": "r²SCAN+rVV10", "program": "our DFT code", "energy_above_hull_meV_per_atom": 10, "magnetic_order": "none"}, "run_times": {"this_property": ["Our DFT code, r²SCAN+rVV10 single point with Bader charges (12 atoms, 120 k-points): 13 s on 16 vCPUs (Intel Xeon)."]}}